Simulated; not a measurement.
{"formula": "Ag2AuF6", "space_group": "C2/c", "property": "magnetic ground state among collinear orders", "method": {"name": "r²SCAN", "program": "dft", "known_error": "On oxides and halides that come out as metals without a U in our tests, it told rightly whether a magnet has a net moment or is an antiferromagnet in 25 of 44, and gave moments to 32 of 38 that have no magnetic order. Its competing phases and elements may have used one too. Put on one zero, their energies agreed within 0.13 meV per atom in nine of ten, but about one magnetic run in fifty ended in another state."}, "notes": ["The moments are spins alone, and a site's is that within a sphere whose radius is about 0.4 of its atom's shortest bond.", "A label such as F3 counts that element's sites, in the structure's order.", "The values with spin–orbit coupling rest on a further run, with no atom moved and the spins started along c. All the others leave it out.", "Without a U, r²SCAN can turn an insulating oxide or halide with moments into a metal.", "r²SCAN can give a metal moments that are too large, or that the real one lacks, and can choose the wrong order."], "caution": "Some of these results are doubtful; see the notes after them.", "structure": {"cell": {"a": 9.197, "b": 14.345, "c": 4.325, "beta": 85.42}, "sites": [["Ag", "8f", 0.1447, 0.0963, 0.4823], ["Au", "4e", 0, 0.3527, 0.25], ["F", "8f", 0.1131, 0.2601, 0.4467], ["F", "8f", 0.1186, 0.4425, 0.4507], ["F", "8f", 0.1167, 0.0854, 0.9877]], "relaxed_in": "r²SCAN", "starting_structure": "a calculated one from the Alexandria database"}, "values": {"magnetic_order": "antiferromagnetic", "kind_of_order_is_decided_in_this_method": false, "net_moment_μB_per_formula_unit": 0.0, "site_moments_μB": {"Ag": [0.3, -0.3], "F3": [0.12, -0.12]}, "with_spin_orbit": {"sizes_of_spin_moments_μB": {"Ag": 0.3}}, "without_it_on_the_same_k_points": {"sizes_of_spin_moments_μB": {"Ag": 0.3}}, "list_of_orders": [{"order": "spins opposed in none of the Ag–Ag pairs at 3.39 Å, none at 3.46 Å, none at 3.51 Å and half at 4.82 Å", "energy_meV_per_magnetic_atom": -0.2}, {"order": "parallel spins", "energy_meV_per_magnetic_atom": 0}, {"order": "spins opposed in none of the Ag–Ag pairs at 3.39 Å, none at 3.46 Å, none at 3.51 Å and all at 4.82 Å", "energy_meV_per_magnetic_atom": 0.0}, {"order": "the ground state's order (spins opposed in none of the Ag–Ag pairs at 3.39 Å, none at 3.46 Å, all at 3.51 Å and all at 4.82 Å)", "energy_meV_per_magnetic_atom": 0.0}]}, "ground_state": {"method": "r²SCAN", "program": "dft", "energy_above_hull_meV_per_atom": 70}, "notes_on_the_results": {"notes": ["By their coarse meshes of k-points, the list's energies can be several meV off.", "The magnetic order is undecided, since the lowest states are too close to rank with confidence. One of them has a net moment of 1.0 μB per formula unit, and the values are for another. Spins are parallel out to 3.46 Å, and opposed in all of the Ag–Ag pairs at 3.51 Å and in all at 3.83 Å. The spins form alternating (010) layers, 2.8 to 4.4 Å apart. The pairs that F bridges at over 140° are Ag–F–Ag at 4.32 Å (164°), all parallel.", "This is the lowest state found from 18 collinear starts. The list's distances and energies, per Ag, are from rougher runs with fewer k-points, on the structure relaxed from parallel spins. With the two compared states relaxed and with the full k-points, this state lies 0.3 meV per Ag below parallel spins. The order that is lowest in the list has no final run to set against this one, so the pattern of the opposed spins is in doubt. The list leaves out further states, from +0.8 up."]}}